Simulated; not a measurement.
{"formula": "CsDyCdSe3", "space_group": "Cmcm", "property": "relaxed structure and ground state", "method": {"name": "PBEsol", "program": "our DFT code", "in_general": "The crystal is relaxed with density functional theory in our DFT code, a plane-wave PAW code, using PBEsol, a GGA functional, with spin. DFT starts from a learned potential's guess (PET-MAD or PET-OMat) where that lies near the starting structure, and from the starting structure too where the guess goes far. A few collinear magnetic orders are tried wherever a moment survives, and the relaxation keeps the starting symmetry unless such an order lowers it. All this is at 0 K, for perfectly ordered crystals, without zero-point energy, spin–orbit coupling, a Hubbard U or long-range dispersion forces.", "caveats": ["Holding 4f in the core can leave false steps in formation energy against La and Lu, which keep it in the valence. We haven't measured them in PBEsol. A frozen 4f shell overstates the lanthanides' contraction. In our r²SCAN tests against measured cells, insulators' volumes were typically 2% too large with Pr or Nd and 1 to 2% too small with Dy to Tm, against 0.5% too large with Y, La or Lu.", "Our PAW files hold the 4f electrons of Dy in the core, as those of a trivalent ion, so its 4f moments and levels are left out unless a method treats that shell by name."]}, "notes": ["Dy is calculated as trivalent, with its 4f electrons held in the core, so their moment and levels are left out. Its PAW file is pslibrary's, regenerated by Quantum ESPRESSO 7.5's atomic code with an added f projector that was set by agreement with VASP.", "Holding 4f in the core can leave false steps in formation energy against La and Lu, which keep it in the valence. We haven't measured them in PBEsol. A frozen 4f shell overstates the lanthanides' contraction. In our r²SCAN tests against measured cells, insulators' volumes were typically 2% too large with Pr or Nd and 1 to 2% too small with Dy to Tm, against 0.5% too large with Y, La or Lu."], "values": {"volume_Å3_per_atom": 30.48, "density_g_per_cm3": 5.85, "formation_energy_eV_per_atom": -1.366, "band_gap_eV": 2.06, "least_direct_gap_eV": 2.06, "magnetic_order_without_4f_moments": "none"}, "structure": {"cell": {"a": 4.213, "b": 15.854, "c": 10.955}, "sites": [["Cs", "4c", 0, 0.2549, 0.25], ["Dy", "4a", 0, 0, 0], ["Cd", "4c", 0, 0.5396, 0.25], ["Se", "4c", 0, 0.9377, 0.25], ["Se", "8f", 0, 0.3803, 0.5448]], "relaxed_in": "PBEsol", "starting_structure": "a measured one from the Crystallography Open Database", "before_relaxation": {"space_group": "Cmcm", "cell": {"a": 4.242, "b": 15.827, "c": 11.083}, "sites": [["Cs", "4c", 0, 0.2574, 0.25], ["Dy", "4a", 0, 0, 0], ["Cd", "4c", 0, 0.5417, 0.25], ["Se", "4c", 0, 0.9402, 0.25], ["Se", "8f", 0, 0.3798, 0.5453]]}}, "measured": ["Measured at 153 K: a = 4.242 Å, b = 15.827 Å and c = 11.083 Å (Mitchell et al., Inorganic Chemistry, 2003; COD 4313794). The relaxed volume is 1.7% smaller. In the measured cell, the relaxed fractional coordinates put every atom within 0.04 Å of its measured place."], "notes_on_the_results": {"notes": ["Relaxed CsDyCdSe₃: space group Cmcm, 12 atoms in the primitive cell, 30.48 Å³ per atom, 5.85 g/cm³", "Neighbours: Cs has 8 Se (2 at 3.58, 4 at 3.75 and 2 at 3.79 Å). Dy has 6 Se (4 at 2.88 and 2 at 2.91 Å) [DySe₆ octahedron, angles 86 to 94°]. Cd has 4 Se (2 at 2.58 and 2 at 2.65 Å) [CdSe₄ tetrahedron, angles 105 to 121°]. Se1 has 2 Cd at 2.65 Å, 2 Dy at 2.91 Å and 2 Cs at 3.58 Å. Se2 has 1 Cd at 2.58 Å, 2 Dy at 2.88 Å and 3 Cs (2 at 3.75 and 1 at 3.79 Å). The shortest Dy–Cd distance is 3.51 Å.", "Formation energy: −1.366 eV per atom, from bcc Cs (space group Im-3m), hcp Dy (space group P6_3/mmc), hcp Cd (space group P6_3/mmc) and trigonal Se (space group P3_121).", "Magnetism: no moments survive from a start with parallel spins. Dy's 4f moment is left out, since its 4f electrons are held in the core.", "Band gap (PBEsol): 2.06 eV, direct, at Γ."]}, "run_times": {"this_calculation": ["Our DFT code, PBEsol single point, 2 runs (12 atoms): 11 s (120 k-points) and 27 s (24 k-points, spin-polarised) on 4 vCPUs (AMD EPYC).", "Our DFT code, PBEsol relaxation (12 atoms, 24 k-points, 6 steps): 46 s on 4 vCPUs (AMD EPYC).", "Our DFT code, PBEsol single point with band energies, 2 runs (12 atoms, 48 k-points): 9 s (bands at 4 k-points) and 22 s (bands at 49 k-points) on 4 vCPUs (AMD EPYC).", "Together these used 7.7 vCPU-minutes."]}}